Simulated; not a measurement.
{"formula": "Ti10CuSn7", "space_group": "P-31m", "property": "relaxed structure and formation energy", "method": {"name": "r²SCAN", "program": "dft", "known_error": "On alloys and other crystals with few anions or none in our tests, it missed measured formation enthalpies by 0.05 eV per atom and volumes by 1.5% on average. Its competing phases and elements may have used any of our builds. Put on one zero, their energies agreed within 0.13 meV per atom in nine of ten, but about one magnetic run in fifty ended in another state."}, "notes": ["A learned potential took the relaxation's first steps, and DFT finished it. No distortion of lower symmetry was looked for, except any that an order of spins or orbitals brings, so the crystal may be unstable against one.", "The values with spin–orbit coupling rest on a further run, with no atom moved and the spins started along c. All the others leave it out.", "The hull is built from a list of measured and predicted phases of these elements, in the same method. Most of those were relaxed by a learned potential and then loosely by DFT, which in a few left the potential's cell as it was.", "In our tests the cohesive energies of 22 transition metals missed by 0.4 eV per atom on average, and a compound carries its elements' errors in proportion.", "The states at the Fermi level are averaged over about 0.1 eV.", "A label such as Ti1 counts that element's sites, in the structure's order.", "The formation energy is relative to ω-Ti (lower in r²SCAN than its usual form), fcc Cu and grey Sn.", "Our list of phases has no other structure of this formula, so none was compared.", "r²SCAN puts grey tin, the reference for Sn, about 0.1 eV per atom too far below white tin, the metal (against the real difference in Mehl et al., arXiv:2010.07168). So a metal's formation energy can be about 0.1 eV too high for each Sn atom, as our fit to measured intermetallics also finds, with a wide scatter. That changes its energy above the hull only where elemental Sn is a competing phase."], "caution": "Some of these results are doubtful; see the notes after them.", "values": {"formation_energy_eV_per_atom": -0.398, "energy_above_hull_meV_per_atom": 0, "cohesive_energy_eV_per_atom": 4.48, "band_gap_eV": 0.0, "states_at_fermi_level_per_eV_per_atom": 0.67, "unenhanced_sommerfeld_coefficient_mJ_per_K2_per_mol_of_atoms": 1.57, "density_g_per_cm3": 6.91, "volume_Å3_per_atom": 18.34, "magnetic_order": "antiferromagnetic", "kind_of_order_is_decided_in_this_method": false, "net_moment_μB_per_formula_unit": 0.0, "formation_energy_with_spin_orbit_eV_per_atom": -0.399, "band_gap_with_spin_orbit_eV": 0.0, "states_at_fermi_level_with_spin_orbit_per_eV_per_atom": 0.67, "dimensions_of_bonding": 3, "is_polar": false, "nearest_neighbours_Å": {"Ti–Cu": 2.63, "Ti–Sn": 2.7, "Ti–Ti": 2.8}, "neighbours": {"Ti1": "8 Ti (2 at 2.80 and 6 at 3.31 Å) and 6 Sn at 2.93 Å", "Ti2": "8 Ti (2 at 2.80 and 6 at 3.36 Å) and 6 Sn at 2.91 Å", "Ti3": "1 Cu at 2.63 Å, 6 Sn at 2.70 to 2.99 Å and 4 Ti (2 at 3.31 and 2 at 3.36 Å)", "Cu": "6 Ti at 2.63 Å and 2 Sn at 2.80 Å", "Sn1": "6 Ti at 2.70 Å and 2 Cu at 2.80 Å", "Sn2": "9 Ti at 2.81 to 2.99 Å and 3 Sn (1 at 3.35, 1 at 3.40 and 1 at 3.47 Å)"}, "lowest_mixture_of_other_formulas": [{"formula": "Ti5CuSn3", "space_group": "P6_3/mcm", "share_of_atoms": 0.5, "formation_energy_eV_per_atom": -0.382, "structure_is_from": "the Materials Project"}, {"formula": "Ti6Sn5", "space_group": "P6_3/mmc", "share_of_atoms": 0.436, "formation_energy_eV_per_atom": -0.397, "structure_is_from": "the Materials Project"}, {"formula": "Ti5Sn3", "space_group": "P6_3/mcm", "share_of_atoms": 0.064, "formation_energy_eV_per_atom": -0.388, "structure_is_from": "the Materials Project"}], "energy_above_that_mixture_meV_per_atom": -9}, "structure": {"cell": {"a": 8.256, "c": 5.593}, "sites": [["Ti", "2c", "1/3", "2/3", 0], ["Ti", "2d", "1/3", "2/3", 0.5], ["Ti", "6k", 0.2744, 0, 0.2385], ["Cu", "1a", 0, 0, 0], ["Sn", "1b", 0, 0, 0.5], ["Sn", "6k", 0.3855, 0, 0.7471]], "relaxed_in": "r²SCAN", "before_relaxation": {"source": "a guess, made by putting other elements into another crystal's structure, and relaxing or resizing it with learned potentials", "space_group": "P-31m", "cell": {"a": 8.266, "c": 5.583}, "sites": [["Ti", "2c", "1/3", "2/3", 0], ["Ti", "2d", "1/3", "2/3", 0.5], ["Ti", "6k", 0.2756, 0, 0.2378], ["Cu", "1a", 0, 0, 0], ["Sn", "1b", 0, 0, 0.5], ["Sn", "6k", 0.3848, 0, 0.7466]]}}, "notes_on_the_results": {"notes": ["The relaxed crystal is itself among the listed phases, one built by analogy with a form of Hf₁₀CuSn₇.", "The magnetic order is undecided, since the lowest states are too close to rank with confidence. DFT often gives a metal weak moments that the real one lacks, so this one's may not be real.", "In its magnetic order, a distortion shifts atoms by up to 0.01 Å, which is averaged out in the structure that is given."]}, "run_times": {"relaxation_and_ground_state": ["The learned potential PET-MAD, first guess at the structure, which DFT may not use (18 atoms): 10 s on 4 vCPUs (Intel Xeon).", "r²SCAN single point, 2 runs (18 atoms): 15 s (175 k-points, light settings) and 23 s (36 k-points, spin-polarised) on 4 vCPUs (AMD EPYC).", "r²SCAN single point, 25 runs (spin-polarised): from 13 s (18 atoms, 175 k-points, light settings) to 2.3 min (36 atoms, 96 k-points, light settings) on 16 vCPUs (AMD EPYC), summing to 24 min.", "r²SCAN relaxation, 3 runs (spin-polarised): from 21 s (18 atoms, 175 k-points, 4 steps) to 97 s (36 atoms, 81 k-points, 5 steps) on 16 vCPUs (AMD EPYC), summing to 3.1 min.", "r²SCAN single point with band energies (36 atoms, 180 k-points, bands at 50 k-points, spin-polarised): 2.4 min on 16 vCPUs (AMD EPYC).", "r²SCAN single point with density of states (36 atoms, 48 k-points, 384-point k-mesh for the density of states, spin-polarised): 81 s on 16 vCPUs (AMD EPYC).", "r²SCAN+SOC single point with density of states (36 atoms, 48 k-points, 384-point k-mesh for the density of states): 3.9 min on 16 vCPUs (AMD EPYC).", "Together these used 9.4 vCPU-hours."]}}